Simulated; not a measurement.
{"formula": "B4C", "space_group": "Cm", "property": "the elastic constants, and the bulk, shear and Young's moduli", "method": {"name": "small strains, starting from the crystal as relaxed in RPBE", "program": "our DFT code", "run_in": "RPBE", "as_run": ["Our DFT code strained the relaxed crystal, in RPBE."], "by_quantity": ["elastic constant C₁₁, elastic constant C₁₂, elastic constant C₁₃, elastic constant C₃₃, elastic constant C₄₄, elastic constant C₆₆: RPBE; in the model cell's axes, which needn't be the real crystal's"], "in_general": "The cell is strained slightly along each independent direction, its atoms are relaxed, and the elastic constants are read from the stresses, in the ground state's own method and magnetic order. The moduli are Hill's means for a dense polycrystal at 0 K. They say how a perfect crystal gives at first, and nothing of when it yields or breaks. Our DFT code, VASP or ABINIT gives the forces and stresses, and our own scripts fit the constants to them. Outside our DFT code they also relax the atoms, and they correct VASP's stress for its cutoff.", "caveats": ["Real boron carbide has mostly B₁₁C icosahedra and C–B–C chains, and is rhombohedral because the C takes different places in different icosahedra. In this ordered monoclinic model it always takes the same."]}, "notes": ["Our DFT code strained the relaxed crystal, in RPBE."], "values": {"bulk_modulus_in_GPa": 230, "shear_modulus_in_GPa": 196, "Young's_modulus_in_GPa": 457}, "structure": {"cell": {"a": 8.828, "b": 5.637, "c": 5.088, "beta": 118.87}, "sites": [["B", "2a", 0, 0, 0], ["B", "2a", 0.1854, 0, 0.6567], ["B", "2a", 0.3835, 0, 0.6311], ["B", "2a", 0.6941, 0, 0.8089], ["B", "4b", 0.0249, 0.1625, 0.3239], ["B", "4b", 0.1327, 0.2566, 0.1186], ["B", "4b", 0.251, 0.2543, 0.514], ["B", "4b", 0.3568, 0.161, 0.3042], ["C", "2a", 0.1965, 0, 0.9941], ["C", "2a", 0.5728, 0, 0.9235], ["C", "2a", 0.8176, 0, 0.7007]], "relaxed_in": "RPBE", "starting_structure": "a calculated one from the Materials Project"}, "notes_on_the_results": {"notes": ["Elastic constants in GPa (atoms relaxed under strains of about 1%, x along a and y in the plane of a and b): C₁₁ = 486, C₁₂ = 92.7, C₁₃ = 86.8, C₂₂ = 528, C₂₃ = 83.1, C₃₃ = 534, C₄₄ = 199, C₅₅ = 189, C₆₆ = 182, C₁₅ = −31.8, C₂₅ = 46.6, C₃₅ = 34.3, C₄₆ = 33.7.", "A polycrystal, by Hill's mean: bulk modulus 230 GPa, shear modulus 196 GPa, Young's modulus 457 GPa, Poisson's ratio 0.17."]}, "run_times": {"this_calculation": ["Our DFT code, RPBE relaxation in a fixed cell for the elastic constants, 9 runs (15 atoms, 150 k-points): from 4 s (3 steps) to 34 s (6 steps) on 16 vCPUs, summing to 1.9 min."]}}